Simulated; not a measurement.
{"formula": "HoMnO3", "space_group": "P6_3cm", "property": "relaxed structure and ground state", "method": {"name": "revPBE", "program": "our DFT code", "in_general": "The crystal is relaxed with density functional theory in our DFT code, a plane-wave PAW code, using revPBE, a GGA functional, with spin. DFT starts from a learned potential's guess (PET-MAD or PET-OMat) where that lies near the starting structure, and from the starting structure too where the guess goes far. A few collinear magnetic orders are tried wherever a moment survives, and the relaxation keeps the starting symmetry unless such an order lowers it. All this is at 0 K, for perfectly ordered crystals, without zero-point energy, spin–orbit coupling, a Hubbard U or long-range dispersion forces.", "caveats": ["Holding 4f in the core can leave false steps in formation energy against La and Lu, which keep it in the valence. We haven't measured them in revPBE. A frozen 4f shell overstates the lanthanides' contraction. In our r²SCAN tests against measured cells, insulators' volumes were typically 2% too large with Pr or Nd and 1 to 2% too small with Dy to Tm, against 0.5% too large with Y, La or Lu.", "Our PAW files hold the 4f electrons of Ho in the core, as those of a trivalent ion, so its 4f moments and levels are left out unless a method treats that shell by name."]}, "notes": ["Ho is calculated as trivalent, with its 4f electrons held in the core, so their moment and levels are left out. Its PAW file is pslibrary's, regenerated by Quantum ESPRESSO 7.5's atomic code with an added f projector that was set by agreement with VASP.", "Holding 4f in the core can leave false steps in formation energy against La and Lu, which keep it in the valence. We haven't measured them in revPBE. A frozen 4f shell overstates the lanthanides' contraction. In our r²SCAN tests against measured cells, insulators' volumes were typically 2% too large with Pr or Nd and 1 to 2% too small with Dy to Tm, against 0.5% too large with Y, La or Lu."], "values": {"volume_Å3_per_atom": 12.7, "density_g_per_cm3": 7.0, "formation_energy_eV_per_atom": -2.55, "band_gap_eV": 0.6, "least_direct_gap_eV": 0.6, "magnetic_order_without_4f_moments": "ferrimagnetic", "net_spin_moment_without_4f_moments_μB_per_formula_unit": 1.33, "largest_atomic_spin_moment_without_4f_moments_μB": 3.1}, "structure": {"cell": {"a": 6.177, "c": 11.535}, "sites": [["Ho", "2a", 0, 0, 0], ["Ho", "4b", "1/3", "2/3", 0.0469], ["Mn", "6c", 0.3339, 0, 0.2768], ["O", "2a", 0, 0, 0.3003], ["O", "4b", "1/3", "2/3", 0.2568], ["O", "6c", 0.3063, 0, 0.1132], ["O", "6c", 0.3598, 0, 0.4399]], "relaxed_in": "revPBE", "starting_structure": "a measured one from the Crystallography Open Database", "before_relaxation": {"space_group": "P6_3cm", "cell": {"a": 6.141, "c": 11.412}, "sites": [["Ho", "2a", 0, 0, 0], ["Ho", "4b", "1/3", "2/3", 0.0425], ["Mn", "6c", 0.3224, 0, 0.2731], ["O", "2a", 0, 0, 0.2968], ["O", "4b", "1/3", "2/3", 0.2561], ["O", "6c", 0.3054, 0, 0.1131], ["O", "6c", 0.3567, 0, 0.4405]]}}, "measured": ["Measured at an unlisted temperature: a = 6.141 Å and c = 11.412 Å (Muñoz et al., Chemistry of Materials 13, 1497, 2001; COD 4002323). The relaxed volume is 2.3% larger. In the measured cell, the relaxed fractional coordinates put every atom within 0.08 Å of its measured place."], "notes_on_the_results": {"notes": ["Relaxed HoMnO₃: space group P6_3cm, 30 atoms in the primitive cell, 12.70 Å³ per atom, 7.00 g/cm³", "Neighbours: Ho1 and Ho2 have 7 O at 2.28 to 2.42 Å. Mn has 5 O (2 at 1.89, 2 at 2.07 and 1 at 2.08 Å) [MnO₅ trigonal bipyramid]. O1 and O2 have 3 Mn at 2.07 to 2.08 Å and 1 Ho at 2.30 to 2.42 Å. O3 and O4 have 1 Mn at 1.89 Å and 3 Ho at 2.28 to 2.34 Å. The shortest Ho–Mn distance is 3.30 Å, Mn–Mn 3.56 Å and Ho–Ho 3.57 Å.", "Formation energy: −2.550 eV per atom, from hcp Ho (space group P6_3/mmc), α-Mn (space group I-43m, taken as ferrimagnetic, unlike the real metal) and O₂ molecules.", "Magnetism: undecided, since the lowest states are too close to rank with confidence. One has opposed spins and no net moment, and the results here are for another, which is ferrimagnetic, with a net moment of 1.33 μB per formula unit (μ₀M = 0.245 T). Spins are opposed in 2/3 of the Mn–Mn pairs at 3.57 Å. The moments within atomic spheres, whose radii are about 0.4 of each atom's shortest bond and so grow with it, are Mn 3.10 and −3.01 μB. Ho's 4f moment is left out, since its 4f electrons are held in the core.", "This is the lowest state found from 13 collinear starts. On the structure relaxed from parallel spins, rougher runs with fewer k-points give the states these energies in meV per Mn, by the share of Mn–Mn pairs that are opposed: this order (2/3 at 3.59 Å and 4/9 at 6.11 Å), −43; 2/3 at 3.59 Å and 5/9 at 6.11 Å, −43; 2/3 at 3.59 Å and 2/3 at 6.11 Å, −40; 4/9 at 3.59 Å and 2/9 at 6.11 Å, −24; parallel, 0. With each relaxed and with the full k-points, this state lies 47 meV per Mn below parallel spins. The list leaves out further states, from −24 up. In the list, the state at 0 is a metal.", "Band gap (revPBE): 0.60 eV, direct, at Γ. Both edges belong to the majority spin. The valence bands are as high at a point near k = (0.2, 0, 0), to within 0.01 eV. Here k is in the reciprocal axes of the conventional cell."], "on_the_method": {"caveats": ["Its ground state is ferrimagnetic by opposed spins, unequal in size or number, on sites that are all alike in the starting structure."]}}, "run_times": {"this_calculation": ["The learned potential PET-OMat, first guess at the structure, which DFT may not use (30 atoms): 8 s on 4 vCPUs (AMD EPYC).", "Our DFT code, revPBE single point, 5 runs (30 atoms, spin-polarised): from 34 s (32 k-points) to 53 s (100 k-points, light settings) on 4 vCPUs (AMD EPYC), summing to 3.6 min.", "Our DFT code, revPBE single point, 16 runs (spin-polarised): from 19 s (30 atoms, 75 k-points, light settings) to 3.4 min (60 atoms, 54 k-points, light settings) on 16 vCPUs, summing to 17 min.", "Our DFT code, revPBE relaxation, 4 runs (spin-polarised): from 2.7 min to 10 min (both of those: 30 atoms, 75 k-points, 6 steps) on 16 vCPUs (Intel Xeon), summing to 25 min.", "Our DFT code, revPBE single point with band energies, 2 runs (30 atoms, 144 k-points, spin-polarised): 57 s (bands at 12 k-points) and 3.5 min (bands at 77 k-points) on 16 vCPUs.", "Together these used 13 vCPU-hours."]}}